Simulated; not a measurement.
{"formula": "Y2RhZn", "space_group": "P4/mmm", "property": "orbital make-up of the electronic states", "method": {"name": "r²SCAN, with Löwdin's projections of the states", "program": "our DFT code", "known_error": "In our tests on 61 crystals, our DFT code and VASP agreed within 0.05 eV on a centre and 1 point on a share nine times in ten, but another choice of orbitals often changes a share by 10 to 60% of itself, and typically moves a centre by 0.1 eV, or by 0.3 for an early metal's d and 0.7 for a metal's p."}, "notes": ["Our DFT code projects the states on free atoms' orbitals, made orthogonal by Löwdin's method, and our own script averages over energy, so counts and shares are approximate.", "A shell's centre is the mean energy of the middle 80% of its filled states, over all its element's atoms, and its marks are the means around their 10% and 90% points. Its count includes its share of the bonds, so a formally empty shell has one too.", "In our tests against measurement (in arXiv:1505.05245 and arXiv:2007.11150), r²SCAN put the d states of Zn and Cd 1.6 to 3.2 eV too high.", "Energies are from the Fermi level, and states are counted down to −12 eV, or −17 for Y 4d and Zn 3d. A shell may have gaps between its marks, so its centre is a mean and needn't be a level. Weight in a distant band can pull a mark far out, and the centre too.", "Densities of states are of both spins, and are converged to about 5%, except beside narrow peaks and in dips. Those at the Fermi level are averaged over about 0.1 eV, so beside a steep edge they take in its tail.", "The rest of the states lies in shells that aren't named, such as most elements' outer s, or in no orbital, as between the atoms. Most metals' empty p shells aren't projected on, so their neighbours' counts and shares take in part of that weight.", "The d shell of Y is wide enough to take in part of the neighbours' states, so its weight in the filled states and at the Fermi level can be too high."], "structure": {"cell": {"a": 3.483, "c": 7.018}, "sites": [["Y", "2g", 0, 0, 0.2375], ["Rh", "1c", 0.5, 0.5, 0], ["Zn", "1d", 0.5, 0.5, 0.5]], "relaxed_in": "r²SCAN", "starting_structure": "a calculated one from the Alexandria database"}, "values": {"filled_shells": {"Y 4d": {"electrons_per_atom": 2.2, "centre_eV": -2.08, "lower_mark_eV": -4.2, "upper_mark_eV": -0.4}, "Rh 4d": {"electrons_per_atom": 8.4, "centre_eV": -2.43, "lower_mark_eV": -3.2, "upper_mark_eV": -1.4}, "Zn 3d": {"electrons_per_atom": 9.9, "centre_eV": -7.28, "lower_mark_eV": -7.4, "upper_mark_eV": -7.2}}, "states_at_the_fermi_level_per_eV_per_atom": 0.6, "mean_states_per_eV_per_atom_in_ranges_from_the_fermi_level": {"−1.5 to 0 eV": 0.55, "−0.3 to 0 eV": 0.59, "0 to 0.3 eV": 0.65, "0 to 1.5 eV": 0.67}, "shares_at_the_fermi_level_percent": {"Y 4d": 53, "Rh 4d": 20, "Zn 3d": 1, "the rest": 26}, "states_at_the_fermi_level_per_eV_per_atom_of_its_element": {"Y 4d": 0.64, "Rh 4d": 0.48, "Zn 3d": 0.013}}, "ground_state": {"method": "r²SCAN", "program": "our DFT code", "energy_above_hull_meV_per_atom": 20, "magnetic_order": "none"}, "notes_on_the_results": {"notes": ["Within 1.5 eV of the Fermi level the density of states, per eV and atom and averaged over about 0.1 eV, is highest (0.98) at +1.30 eV. Within 1.5 eV of the Fermi level it is lowest (0.27) at −1.20 eV.", "The remaining notes are on the crystal's structure and ground state.", "The crystal's relaxation began in space group Pmmm with 4 atoms in the primitive cell, and ended within 0.03 Å of the higher symmetry of space group P4/mmm.", "Another structure of this formula, one from Alexandria in space group P2_1/m, lies 11 meV per atom below the crystal."]}, "run_times": {"this_property": ["Our DFT code, r²SCAN single point with density of states (4 atoms, 500 k-points, 3,610-point k-mesh for the density of states): 33 s on 4 vCPUs (AMD EPYC)."]}}